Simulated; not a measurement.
{"formula": "Sr2MnUS5", "space_group": "Cmc2_1", "property": "relaxed structure and formation energy", "method": {"name": "r²SCAN", "program": "dft", "known_error": "On compounds of Pa to Cm in our tests, with or without rVV10, it missed over 50 measured formation enthalpies by 0.07 to 0.08 eV per atom and 147 volumes by 2.2% on average. Its competing phases and elements may have used any of our builds. Put on one zero, their energies agreed within 0.13 meV per atom in nine of ten, but about one magnetic run in fifty ended in another state."}, "notes": ["A learned potential took the relaxation's first steps, and DFT finished it. No distortion of lower symmetry was looked for, except any that an order of spins or orbitals brings, so the crystal may be unstable against one.", "The values with spin–orbit coupling rest on a further run, with no atom moved and the spins started along c. All the others leave it out. With Pa to Cm we haven't tested the coupling's effect on the formation energy against measurement, and it can differ much between functionals and between programs.", "The hull is built from a list of measured and predicted phases of these elements, in the same method. Most of those were relaxed by a learned potential and then loosely by DFT, which in a few left the potential's cell as it was.", "In our tests the cohesive energies of 22 transition metals missed by 0.4 eV per atom on average, and a compound carries its elements' errors in proportion.", "In our tests the cohesive energies of Th to Cm missed by up to 1 eV per atom.", "A label such as Sr1 counts that element's sites, in the structure's order.", "Our list of phases has no other structure of this formula, so none was compared.", "A partly filled 5f shell has several states in r²SCAN, and a calculation can end in one that is up to 0.1 eV per atom above the lowest, with another gap and another ranking of the magnetic orders.", "The moments on uranium are the spins alone, without the orbital moment, which opposes the spin and is usually as large or larger. The real moments on uranium, and their order, may be quite different, or they may vanish.", "Uranium has no stable isotope, so this crystal is radioactive.", "Its gap is called direct or indirect in the zone of the magnetic cell, which is twice as large as the crystal's primitive cell and folds its bands. r²SCAN puts the filled 5f levels of uranium too high and the empty ones too low, so the real gap may be much wider than r²SCAN's.", "With spin–orbit coupling a gap in r²SCAN is usually too narrow, so it needn't be nearer the real one than the gap without.", "r²SCAN can choose the wrong magnetic order, or give one to a crystal that really has none."], "caution": "Some of these results are doubtful; see the notes after them.", "structure": {"cell": {"a": 4.094, "b": 17.14, "c": 12.549}, "sites": [["Sr", "4a", 0, 0.1038, 0], ["Sr", "4a", 0, 0.1248, 0.3642], ["Mn", "4a", 0, 0.4497, 0.2398], ["U", "4a", 0, 0.2084, 0.6608], ["S", "4a", 0, 0.0521, 0.64], ["S", "4a", 0, 0.2859, 0.0156], ["S", "4a", 0, 0.3099, 0.3055], ["S", "4a", 0, 0.362, 0.6781], ["S", "4a", 0, 0.4962, 0.9096]], "relaxed_in": "r²SCAN", "before_relaxation": {"source": "a calculated one from the Alexandria database", "space_group": "Cmc2_1", "cell": {"a": 4.066, "b": 17.29, "c": 12.532}, "sites": [["Sr", "4a", 0, 0.1058, 0], ["Sr", "4a", 0, 0.1244, 0.361], ["Mn", "4a", 0, 0.4458, 0.2441], ["U", "4a", 0, 0.207, 0.6587], ["S", "4a", 0, 0.0518, 0.6423], ["S", "4a", 0, 0.2874, 0.0139], ["S", "4a", 0, 0.3107, 0.3054], ["S", "4a", 0, 0.3598, 0.6765], ["S", "4a", 0, 0.4967, 0.9098]]}}, "values": {"formation_energy_eV_per_atom": -1.946, "energy_above_hull_meV_per_atom": 25, "cohesive_energy_eV_per_atom": 4.95, "band_gap_eV": 0.86, "gap_is_direct": true, "least_direct_gap_eV": 0.86, "density_g_per_cm3": 4.74, "volume_Å3_per_atom": 24.46, "magnetic_order": "antiferromagnetic", "kind_of_order_is_decided_in_this_method": true, "net_moment_μB_per_formula_unit": 0.0, "formation_energy_with_spin_orbit_eV_per_atom": -1.947, "band_gap_with_spin_orbit_eV": 0.66, "dimensions_of_bonding": 3, "is_polar": true, "nearest_neighbours_Å": {"Mn–S": 2.32, "U–S": 2.64, "Sr–S": 2.97}, "neighbours": {"Sr1": "8 S at 2.98 to 3.51 Å", "Sr2": "8 S (7 at 2.97 to 3.26 and 1 at 3.68 Å) [1 more S at 4.14 Å]", "Mn": "5 S (4 at 2.32 to 2.53 and 1 at 3.32 Å) [1 more S at 3.97 Å]", "U": "6 S at 2.64 to 2.75 Å [US₆ octahedron, angles 84 to 97°]", "S1": "2 Mn at 2.40 Å (117° apart), 1 U at 2.69 Å and 2 Sr at 3.20 and 3.68 Å", "S2": "2 U at 2.74 Å (97° apart) and 3 Sr (1 at 3.13 and 2 at 3.18 Å)", "S3": "1 Mn at 2.53 Å, 2 U at 2.75 Å and 3 Sr (1 at 3.26 and 2 at 3.51 Å)", "S4": "1 U at 2.64 Å, 4 Sr (2 at 3.09 and 2 at 3.11 Å) and 1 Mn at 3.32 Å", "S5": "1 Mn at 2.32 Å and 4 Sr (2 at 2.97 and 2 at 2.98 Å)"}, "shortest_distances_of_other_pairs_Å": {"Mn–U": 3.54, "Sr–Mn": 3.96, "Sr–U": 3.99}, "lowest_mixture_of_other_formulas": [{"formula": "Sr2US4", "space_group": "Pbam", "share_of_atoms": 0.778, "formation_energy_eV_per_atom": -2.214, "structure_is_from": "Alexandria"}, {"formula": "MnS", "space_group": "F-43m", "share_of_atoms": 0.222, "formation_energy_eV_per_atom": -1.12, "structure_is_from": "the Materials Project"}], "energy_above_that_mixture_meV_per_atom": 25}, "notes_on_the_results": {"notes": ["Through its 8 S, Sr1 shares faces with 3 Sr, edges with 3 Sr, 4 Mn and 3 U, and corners with 4 Sr and 3 U. Through its 8 S, Sr2 shares faces with 3 Sr and 1 U, edges with 3 Sr, 2 Mn and 2 U, and corners with 4 Sr, 3 Mn and 2 U. Through its 5 S, Mn shares edges with 6 Sr and 2 U, and corners with 3 Sr, 2 Mn (Mn–S–Mn 117°) and 1 U. Through its 6 S, U shares a face with 1 Sr, edges with 5 Sr, 2 Mn and 2 U, and corners with 5 Sr and 1 Mn.", "The formation energy is relative to fcc Sr (ferromagnetic in r²SCAN, unlike the real metal; the moments lower that metal by about 8 meV per Sr atom), antiferromagnetic δ-Mn (lower in r²SCAN than its usual form), α-U and orthorhombic S₈.", "The MnS in the mixture lies 45 meV per atom below its usual form, which is in space group Fm-3m (COD 9008675).", "In its magnetic order, a distortion shifts atoms by up to 0.03 Å, which is averaged out in the structure that is given. Before that averaging, U has 6 S at 2.64 to 2.77 Å.", "Its band edges weren't searched for again with spin–orbit coupling, so its gap with that may be too wide."]}, "run_times": {"relaxation_and_ground_state": ["The learned potential PET-OMat, first guess at the structure, which DFT may not use (18 atoms): 9 s on 4 vCPUs (AMD EPYC).", "r²SCAN single point, 7 runs (18 atoms, 24 k-points, spin-polarised): from 40 s to 81 s (both of those: light settings) on 4 vCPUs (Intel Xeon), summing to 7.6 min.", "r²SCAN single point, 12 runs (spin-polarised): from 15 s (36 atoms, 12 k-points, light settings) to 4.0 min (36 atoms, 72 k-points) on 16 vCPUs, summing to 11 min.", "r²SCAN relaxation (18 atoms, 120 k-points, spin-polarised, 9 steps): 9.1 min on 16 vCPUs (Intel Xeon).", "r²SCAN relaxation (36 atoms, 24 k-points, spin-polarised, 6 steps): 26 min on 32 vCPUs (Intel Xeon).", "r²SCAN relaxation, with its SCF unconverged (36 atoms, 24 k-points, spin-polarised): 2.1 min on 16 vCPUs (AMD EPYC).", "r²SCAN single point with band energies, 3 runs (36 atoms, spin-polarised): from 43 s (12 k-points, bands at 11 k-points) to 6.5 min (72 k-points, bands at 31 k-points) on 16 vCPUs, summing to 13 min.", "r²SCAN+SOC single point with band energies (36 atoms, 12 k-points, bands at 11 k-points): 3.9 min on 16 vCPUs (Intel Xeon).", "Together these used 25 vCPU-hours."]}}